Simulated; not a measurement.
{"formula": "Mn2Al5", "space_group": "C2/m", "property": "orbital make-up of the electronic states", "method": {"name": "r²SCAN, with Löwdin's projections of the states", "program": "our DFT code", "known_error": "In our tests on 61 crystals, our DFT code and VASP agreed within 0.05 eV on a centre and 1 point on a share nine times in ten, but another choice of orbitals often changes a share by 10 to 60% of itself, and typically moves a centre by 0.1 eV, or by 0.3 for an early metal's d and 0.7 for a metal's p."}, "notes": ["Our DFT code projects the states on free atoms' orbitals, made orthogonal by Löwdin's method, and our own script averages over energy, so counts and shares are approximate.", "A shell's centre is the mean energy of the middle 80% of its filled states, over all its element's atoms, and its marks are the means around their 10% and 90% points. Its count includes its share of the bonds, so a formally empty shell has one too.", "Energies are from the Fermi level, and states are counted down to −12 eV, or −17 for Al 3p. A shell may have gaps between its marks, so its centre is a mean and needn't be a level. Weight in a distant band can pull a mark far out, and the centre too.", "Densities of states are of both spins, and are converged to about 5%, except beside narrow peaks and in dips. Those at the Fermi level are averaged over about 0.1 eV, so beside a steep edge they take in its tail.", "The rest of the states lies in shells that aren't named, such as most elements' outer s, or in no orbital, as between the atoms. Most metals' empty p shells aren't projected on, so their neighbours' counts and shares take in part of that weight.", "The remaining notes are on the crystal's structure and ground state.", "r²SCAN can give a metal moments that are too large, or that the real one lacks, and can choose the wrong order."], "caution": "The crystal's structure or ground state is in some doubt; see the notes after the results.", "values": {"filled_shells": {"Mn 3d": {"electrons_per_atom": 5.8, "centre_eV": -2.65, "lower_mark_eV": -4.4, "upper_mark_eV": -0.8}, "Al 3p": {"electrons_per_atom": 2.3, "centre_eV": -4.25, "lower_mark_eV": -8.5, "upper_mark_eV": -1.0}}, "states_at_the_fermi_level_per_eV_per_atom": 0.38, "mean_states_per_eV_per_atom_in_ranges_from_the_fermi_level": {"−1.5 to 0 eV": 0.48, "−0.3 to 0 eV": 0.39, "0 to 0.3 eV": 0.4, "0 to 1.5 eV": 0.51}, "shares_at_the_fermi_level_percent": {"Mn 3d": 49, "Al 3p": 34, "the rest": 18}, "states_at_the_fermi_level_per_eV_per_atom_of_its_element": {"Mn 3d": 0.65, "Al 3p": 0.18}}, "structure": {"cell": {"a": 8.592, "b": 3.861, "c": 6.255, "beta": 101.15}, "sites": [["Mn", "4i", 0.2888, 0, 0.844], ["Al", "2a", 0, 0, 0], ["Al", "4i", 0.1448, 0, 0.428], ["Al", "4i", 0.4228, 0, 0.2661]], "relaxed_in": "r²SCAN", "starting_structure": "a calculated one from the Alexandria database"}, "ground_state": {"method": "r²SCAN", "program": "our DFT code", "energy_above_hull_meV_per_atom": 38, "magnetic_order": "antiferromagnetic"}, "notes_on_the_results": {"notes": ["Within 1.5 eV of the Fermi level the density of states, per eV and atom and averaged over about 0.1 eV, is highest (0.80) at the upper end of that range. Within 1.5 eV of the Fermi level it is lowest (0.29) at +0.35 eV.", "The remaining notes are on the crystal's structure and ground state.", "The crystal's relaxation began in space group R-3m with 7 atoms in the primitive cell, and didn't keep that symmetry.", "Another structure of this formula, one built by analogy with a form of Co₂Al₅, in space group P6_3/mmc, lies 26 meV per atom below the crystal.", "Against the structure on which the magnetic orders were first compared, the lowest one's relaxation strains the crystal by up to 18.2% and shifts atoms by up to 0.06 Å."]}, "run_times": {"this_property": ["Our DFT code, r²SCAN single point with density of states (14 atoms, 270 k-points, 1,496-point k-mesh for the density of states, spin-polarised): 30 s on 16 vCPUs (AMD EPYC)."]}}